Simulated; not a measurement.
{"formula": "MgMnP", "space_group": "Pnma", "property": "electric field gradients and quadrupole couplings", "method": {"name": "r²SCAN", "program": "dft", "known_error": "In our tests on 74 crystals, none a known magnet or with a U, 83 quadrupole couplings lay typically 10% from the measured ones, but small ones can be far off, and in four salts with nearly degenerate d orbitals Fe's Mössbauer splittings were mostly 1.6 to 3 times too large."}, "notes": ["The gradients are for atoms at rest. Vzz is the tensor's principal value of largest size. A coupling is the size of eQVzz/h, for the isotope's tabulated quadrupole moment Q (Stone, IAEA, INDC(NDS)-0833, 2021).", "The gradients are those of the magnetic state, whose order, uneven filling of the orbitals or slight distortion can give a site a gradient or an asymmetry that the structure's symmetry forbids. Where it makes a site's atoms differ, the largest is given. An NQR line leaves out the hyperfine field of that order, which would split it.", "The remaining notes are on the crystal's structure and ground state.", "r²SCAN can give a metal moments that are too large, or that the real one lacks, and can choose the wrong order.", "r²SCAN's large moments on Mn made several metals' volumes over 5% too large in our tests."], "caution": "Some of these results are doubtful; see the notes after them.", "values": {"sites": {"Mg": {"Vzz_1e21_V_per_m2": -0.9, "asymmetry": 0.33, "isotope": "25Mg", "quadrupole_coupling_size_MHz": 4.31, "highest_NQR_line_MHz": 1.27}, "Mn": {"Vzz_1e21_V_per_m2": 1.98, "asymmetry": 0.41, "Vzz_axis": "at 57° to its shortest bond (to P)", "isotope": "55Mn", "quadrupole_coupling_size_MHz": 15.8, "highest_NQR_line_MHz": 4.6}, "P": {"Vzz_1e21_V_per_m2": 1.66, "asymmetry": 0.11}}}, "structure": {"cell": {"a": 6.662, "b": 3.827, "c": 7.203}, "sites": [["Mg", "4c", 0.0291, 0.25, 0.1755], ["Mn", "4c", 0.1306, 0.25, 0.5592], ["P", "4c", 0.2582, 0.25, 0.8751]], "relaxed_in": "r²SCAN", "starting_structure": "a calculated one from the Alexandria database"}, "ground_state": {"method": "r²SCAN", "program": "dft", "energy_above_hull_meV_per_atom": 65, "magnetic_order": "antiferromagnetic"}, "notes_on_the_results": {"notes": ["By Löwdin's projections, Mn's d orbitals hold 5.86 electrons, and dxy + dx²−y² − (dxz + dyz)/2 − dz² is +0.11, with z along the axis of Vzz. These counts move charge from anions to cations, so they compare only between sites with like neighbours, and to about 0.03 electron. A positive imbalance makes Vzz more positive, but uneven p orbitals, which aren't counted, often outweigh it.", "At Mg and P, a coarser mesh of k-points may change the gradient by up to a quarter, or by 0.04 × 10²¹ V/m² where it is small."]}, "run_times": {"this_property": ["r²SCAN single point with electric field gradients, 2 runs (12 atoms, spin-polarised): 48 s (500 k-points) and 74 s (1,008 k-points) on 16 vCPUs (Intel Xeon).", "r²SCAN single point (12 atoms, 500 k-points, spin-polarised): 1.7 min on 16 vCPUs (Intel Xeon).", "Together these used 59 vCPU-minutes."]}}